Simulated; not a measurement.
{"formula": "CsInTe2", "space_group": "C2/c", "property": "the gap, split-off energies, and Rashba and valley splittings of an insulator", "method": {"name": "a study of the band edges with spin–orbit coupling, starting from the crystal as relaxed in r²SCAN+rVV10", "program": "dft", "settings": {"functional": "r2SCAN"}, "run_in": "r²SCAN with spin–orbit coupling", "as_run": ["The DFT code calculated the crystal again in r²SCAN with spin–orbit coupling, self-consistently and with no atom moved."], "in_general": "The DFT code finds the band edges self-consistently with spin–orbit coupling, on the ground state's structure. A Rashba or other linear coefficient is half the slope at which the spins' branches part, from where time reversal joins them. In r²SCAN, split-off energies lie typically 5% under the measurements in Carrier and Wei (arXiv:cond-mat/0403409). One giant Rashba splitting matches Sakano's photoemission (arXiv:1205.3005). The gaps are too narrow. The DFT code gives the levels and spins. Our own scripts take their differences and slopes, and take the crystal field out of a split-off energy by Hopfield's model."}, "notes": ["The DFT code calculated the crystal again in r²SCAN with spin–orbit coupling, self-consistently and with no atom moved.", "The crystal has an inversion, which with time reversal keeps every level twofold, so no band's spins are split."], "structure": {"cell": {"a": 12.387, "b": 12.387, "c": 18.161, "beta": 99.83}, "sites": [["Cs", "8f", 0.0354, 0.1874, 0.3966], ["Cs", "8f", 0.2158, 0.4368, 0.1125], ["In", "8f", 0.1028, 0.1871, 0.6647], ["In", "8f", 0.1463, 0.4368, 0.8334], ["Te", "4e", 0, 0.4209, 0.25], ["Te", "4e", 0, 0.9542, 0.25], ["Te", "8f", 0.0471, 0.3127, 0.9314], ["Te", "8f", 0.2042, 0.0606, 0.5679], ["Te", "8f", 0.2337, 0.188, 0.2513]], "relaxed_in": "r²SCAN+rVV10", "starting_structure": "a measured one from the Crystallography Open Database"}, "values": {"band_gap_with_spin–orbit_coupling_in_r²SCAN_in_eV": 1.73, "split-off_energy_of_the_valence_edge_in_r²SCAN_in_eV": null, "spin_splitting_at_the_valence_edge_in_r²SCAN_in_meV": 0, "linear_coefficient_of_the_valence_edge's_spin_splitting_in_r²SCAN_in_eV_Å": 0, "share_of_Rashba's_pattern_in_the_valence_edge's_spins_in_r²SCAN_in_%": 0, "share_of_the_valence_edge's_spins_on_one_axis_in_r²SCAN_in_%": null, "overall_share_of_the_valence_edge's_spins_on_one_axis_in_r²SCAN_in_%": null, "split-off_energy_of_the_conduction_edge_in_r²SCAN_in_eV": null, "spin_splitting_at_the_conduction_edge_in_r²SCAN_in_meV": 0, "linear_coefficient_of_the_conduction_edge's_spin_splitting_in_r²SCAN_in_eV_Å": 0, "share_of_Rashba's_pattern_in_the_conduction_edge's_spins_in_r²SCAN_in_%": 0, "share_of_the_conduction_edge's_spins_on_one_axis_in_r²SCAN_in_%": null, "overall_share_of_the_conduction_edge's_spins_on_one_axis_in_r²SCAN_in_%": null, "valley_splitting_of_the_valence_edge_in_r²SCAN_in_meV": 0}, "notes_on_the_results": {"notes": ["Band gap with the coupling: 1.73 eV, direct, at Γ, against 1.94 eV without it.", "Without the coupling, neither edge is a threefold level that lies clear of the other bands, so no split-off energy is given."]}, "run_times": {"this_calculation": ["r²SCAN single point (32 atoms, 9 k-points): 20 s on 4 vCPUs (AMD EPYC).", "r²SCAN single point (32 atoms, 30 k-points): 53 s on 16 vCPUs (Intel Xeon).", "r²SCAN single point with band energies, 3 runs (32 atoms, 9 k-points): from 29 s (bands at 10 k-points) to 62 s (bands at 46 k-points) on 16 vCPUs (Intel Xeon), summing to 2.2 min.", "r²SCAN+SOC single point with band energies (32 atoms, 9 k-points, with a search for the band edges over many further k-points): 69 s on 16 vCPUs (Intel Xeon).", "Together these used 69 vCPU-minutes."]}}